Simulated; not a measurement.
{"material": "amorphous SiO₂/largely crystalline HfO₂ with an oxide layer of 75% Lu and 25% Dy", "family": "dipole layers between amorphous silica and largely crystalline hafnia", "design": {"dopant": "Dy", "codopant": "Lu", "share": 75}, "added_cations_1e14_per_cm2": {"Dy": 1.81, "Lu": 5.44}, "method": "Learned potentials made this structure. NEP89 quenched the two films, and PET-MAD relaxed them, and then, with every mass set to 25 u, melted the middle of the stack at 5000 K, held it at 3200 K for 4.5 ps, cooled it to 1400 K in 9 ps and then to 100 K, and relaxed it. r²SCAN in our DFT code at 500 eV (PAW, Γ point, dipole correction) then relaxed it for up to 12 steps, towards 0.12 eV/Å. Atoms tagged 0 stayed where the potentials put them, and those tagged 2 moved as one body. The undoped stacks' and crystalline oxides' values were calculated beforehand in our DFT code, with the same PAW files. A threshold shift is the vacuum step of a blank, which is the same stack with a layer of HfO₂, less this stack's. The learned potential is poor for open 4f shells, so it melted Y in place of Dy, and only the DFT relaxation tells the two apart. There Dy is trivalent, with its 4f electrons held in the core, so their levels are left out of the gap.", "check_against_measurements": "This method missed its check: for six elements, differences between mean shifts were 0.32 V off, where 0.25 was allowed and predicting no change gives 0.44. That supports a large change's direction, and not its size. The other quantities are unchecked. Measured with Dy alone, in other stacks: about −0.25 V from a 1 nm cap, of which an unknown share reached the interface (Van Elshocht et al., Journal of Vacuum Science and Technology B 27, 209, 2009). No measured shift was compared for Lu.", "limits": "There is no silicon channel, gate metal or fixed charge, and the layer was put at the interface by hand. The potentials have no explicit long-range electrostatics. PET-MAD's energies favour large dipoles more than r²SCAN's do, so it probably exaggerates differences between layers. The slab's free faces can set its gap. The melt's height is fixed by an assumed volume for each oxide, which the added thickness mostly repeats.", "note": "This is one small glass. Its step scatters from glass to glass by 0.6 to 1.2 V, depending on the layer, so only the mean of many is a prediction. A state's shares are as our DFT code divides it among the atoms, and another division would give other shares.", "caution": "Some of these results are doubtful; see the notes after them.", "zero_of_the_shifts": "The blank only adds HfO₂ to HfO₂, which should shift nothing, yet its vacuum step lies 0.26 ± 0.05 V from that of the stack with no layer, for an unknown cause. So the zero of these shifts is unsure by about that much, and those from the blank were mostly more negative than the measured ones.", "threshold_shift_of_all_cells_V": {"mean": -0.384, "standard_error": 0.072, "cells": 127, "mean_from_the_stack_with_no_layer": -0.117}, "r2SCAN": {"vacuum_step_hafnia_less_silica_eV": -1.11, "slab_gap_eV": 4.279, "highest_filled_state_shares": {"Si": 0.01, "O": 0.9, "Hf": 0.02, "Lu": 0.07, "Dy": 0.0}, "lowest_empty_state_shares": {"Si": 0.0, "O": 0.51, "Hf": 0.39, "Lu": 0.08, "Dy": 0.01}, "threshold_shift_V": -0.138, "largest_force_left_eV_per_angstrom": 0.11, "dopants": {"Dy": {"effective_coordination_number": 5.17, "oxygen_bond_angstrom": 2.276, "share_of_its_oxygens_on_Si": 0.18, "share_of_its_oxygens_on_Hf": 0.82}, "Lu": {"effective_coordination_number": 5.2, "oxygen_bond_angstrom": 2.198, "share_of_its_oxygens_on_Si": 0.36, "share_of_its_oxygens_on_Hf": 0.68}}, "Si_O_Si_bridges": 43, "oxygens_on_one_Si": 10, "O_O_bonds": 0}, "structure_from_the_learned_potentials": {"cell_angstrom": [10.5, 10.5, 29.0], "elements": "Si O O O O O O Si O Si O O Si O Si Si O O O O O O O Si O Si Si Si O Si O O Si O Si O O O Si Si O O O O O O Si Si O O O O O O Si Si O O O O O Si Si O O O O Si O Si O Si Hf O O Hf O O Hf Hf Hf O O Hf O O Hf O O O O O O Hf Hf O O Hf O O O O O O O O Hf O O Hf O O Hf Hf O O Hf O O O O O O Hf O Hf O O O Hf O O O Hf Hf Hf Hf O O O O O Hf Hf O O Lu O O O O Lu Lu Dy Lu Dy O O Lu O O Lu O O", "tags": "11101010101011101001100101010110001111101001011000011100110100110100000121111222111222112121221211121112111222122122121122212111121221212121222211111111111111111111", "positions_angstrom": [[9.112, 4.816, 11.609], [2.625, 10.035, 11.196], [2.018, 4.587, 10.824], [4.388, 4.452, 6.07], [2.473, 7.226, 11.426], [7.135, 4.186, 6.003], [1.937, 1.967, 11.749], [8.097, 5.47, 6.379], [10.227, 3.605, 11.606], [2.338, 1.19, 5.815], [6.336, 1.688, 9.743], [5.652, 2.505, 7.448], [5.185, 7.119, 9.552], [6.705, 6.618, 9.914], [8.938, 5.292, 14.662], [0.326, 8.301, 8.44], [8.076, 8.124, 11.783], [5.387, 7.601, 8.048], [7.51, 8.94, 6.981], [4.59, 1.225, 11.718], [2.285, 4.648, 14.625], [2.685, 3.723, 7.782], [7.8, 0.941, 7.572], [1.139, 3.242, 10.945], [9.202, 10.196, 5.426], [6.194, 1.338, 11.328], [0.176, 9.542, 5.757], [3.114, 5.719, 11.207], [9.549, 5.746, 5.678], [3.18, 1.095, 11.025], [9.815, 6.264, 11.41], [5.148, 8.707, 5.786], [6.307, 1.23, 8.219], [0.181, 9.492, 7.371], [2.799, 8.528, 10.467], [6.813, 2.381, 12.34], [9.729, 8.212, 9.626], [4.223, 2.852, 14.078], [7.33, 5.295, 9.15], [5.132, 10.328, 6.042], [7.504, 5.116, 15.438], [1.743, 5.409, 5.842], [5.978, 4.854, 8.284], [4.164, 5.907, 9.978], [0.517, 6.892, 7.649], [3.35, 1.672, 9.53], [3.723, 4.451, 14.004], [0.481, 6.482, 6.075], [0.49, 7.967, 5.29], [2.345, 2.781, 5.357], [3.814, 0.568, 5.497], [4.403, 8.426, 10.18], [1.797, 8.54, 9.203], [9.472, 6.771, 14.654], [2.765, 4.144, 6.212], [6.256, 7.944, 6.717], [8.039, 4.522, 10.409], [3.842, 5.108, 12.505], [8.501, 5.274, 7.954], [0.468, 9.482, 14.997], [6.557, 0.323, 5.38], [7.849, 10.387, 6.31], [7.124, 9.264, 12.454], [0.101, 8.853, 12.099], [1.267, 0.123, 5.185], [0.965, 2.646, 9.447], [5.297, 0.058, 7.668], [2.272, 2.344, 8.528], [1.971, 1.234, 7.398], [5.749, 4.013, 6.894], [7.004, 6.656, 6.099], [9.604, 7.906, 11.262], [9.914, 2.205, 23.38], [1.893, 0.417, 20.069], [7.095, 4.002, 20.239], [0.398, 5.562, 19.46], [5.433, 0.396, 15.666], [3.516, 3.954, 23.806], [2.073, 7.453, 22.285], [4.664, 5.702, 23.373], [3.377, 4.002, 18.578], [3.98, 2.243, 19.558], [6.99, 0.494, 20.293], [9.912, 5.704, 23.388], [5.914, 5.703, 21.788], [5.956, 0.452, 23.754], [0.21, 2.076, 19.681], [1.886, 3.942, 20.072], [8.764, 7.456, 23.815], [5.497, 0.661, 18.312], [8.767, 0.461, 23.814], [9.733, 7.487, 19.829], [8.765, 3.953, 23.81], [4.662, 9.2, 23.378], [0.366, 9.136, 19.779], [0.663, 9.198, 21.803], [4.15, 7.757, 16.108], [7.195, 0.786, 16.891], [9.792, 3.823, 19.495], [0.707, 3.956, 23.753], [6.893, 7.47, 20.016], [4.182, 6.003, 18.865], [7.697, 2.153, 18.285], [3.191, 9.201, 21.991], [9.046, 0.045, 16.42], [3.35, 10.205, 14.189], [3.449, 0.479, 18.738], [8.443, 2.206, 21.991], [0.707, 0.454, 23.753], [7.329, 7.455, 22.281], [0.933, 9.069, 17.841], [3.515, 7.452, 23.805], [9.914, 9.204, 23.39], [5.992, 5.591, 19.627], [8.442, 9.207, 22.004], [3.188, 5.703, 21.989], [0.59, 0.217, 16.57], [0.67, 2.204, 21.797], [5.423, 3.912, 18.44], [7.327, 9.288, 18.018], [0.662, 5.707, 21.801], [3.194, 2.202, 21.996], [5.956, 3.959, 23.753], [6.109, 2.278, 19.607], [3.516, 0.451, 23.809], [6.11, 9.384, 19.558], [9.802, 0.327, 19.654], [3.206, 2.935, 16.879], [1.79, 7.432, 19.997], [7.33, 0.456, 22.286], [4.132, 9.104, 19.11], [8.441, 5.706, 22.0], [5.955, 7.449, 23.749], [5.044, 9.096, 14.856], [7.327, 3.956, 22.281], [3.524, 1.394, 15.37], [4.662, 2.203, 23.385], [5.726, 8.658, 13.048], [5.916, 2.209, 21.803], [7.02, 5.876, 17.916], [0.706, 7.455, 23.763], [5.916, 9.199, 21.796], [2.078, 3.952, 22.28], [2.079, 0.452, 22.282], [5.039, 5.061, 14.728], [1.467, 1.544, 15.068], [6.542, 3.433, 14.125], [9.766, 4.153, 15.499], [8.466, 4.718, 13.136], [6.803, 8.116, 15.575], [6.788, 10.34, 11.308], [8.898, 8.778, 14.955], [8.336, 4.037, 17.338], [1.308, 10.273, 13.255], [1.234, 3.734, 16.151], [2.822, 7.537, 17.983], [2.766, 0.203, 16.938], [1.814, 5.297, 17.837], [8.395, 7.44, 18.261], [7.942, 9.981, 13.637], [7.283, 2.448, 15.78], [5.836, 6.352, 16.158], [0.61, 2.03, 17.699], [9.675, 5.779, 17.85]]}, "structure_after_r2SCAN": {"cell_angstrom": [10.5, 10.5, 29.0], "elements": "Si O O O O O O Si O Si O O Si O Si Si O O O O O O O Si O Si Si Si O Si O O Si O Si O O O Si Si O O O O O O Si Si O O O O O O Si Si O O O O O Si Si O O O O Si O Si O Si Hf O O Hf O O Hf Hf Hf O O Hf O O Hf O O O O O O Hf Hf O O Hf O O O O O O O O Hf O O Hf O O Hf Hf O O Hf O O O O O O Hf O Hf O O O Hf O O O Hf Hf Hf Hf O O O O O Hf Hf O O Lu O O O O Lu Lu Dy Lu Dy O O Lu O O Lu O O", "tags": "11101010101011101001100101010110001111101001011000011100110100110100000121111222111222112121221211121112111222122122121122212111121221212121222211111111111111111111", "positions_angstrom": [[9.124, 4.792, 11.573], [2.626, 10.026, 11.162], [2.026, 4.573, 10.8], [4.388, 4.452, 6.07], [2.494, 7.203, 11.414], [7.135, 4.186, 6.003], [1.969, 1.96, 11.733], [8.097, 5.47, 6.379], [10.241, 3.587, 11.59], [2.338, 1.19, 5.815], [6.345, 1.705, 9.731], [5.652, 2.505, 7.448], [5.185, 7.108, 9.545], [6.704, 6.607, 9.913], [8.949, 5.254, 14.608], [0.326, 8.301, 8.44], [8.093, 8.076, 11.766], [5.387, 7.601, 8.048], [7.51, 8.94, 6.981], [4.62, 1.163, 11.685], [2.292, 4.557, 14.512], [2.685, 3.723, 7.782], [7.8, 0.941, 7.572], [1.156, 3.227, 10.937], [9.202, 10.196, 5.426], [6.221, 1.29, 11.295], [0.176, 9.542, 5.757], [3.129, 5.698, 11.175], [9.549, 5.746, 5.678], [3.203, 1.076, 11.0], [9.834, 6.231, 11.36], [5.148, 8.707, 5.786], [6.307, 1.23, 8.219], [0.181, 9.492, 7.371], [2.804, 8.51, 10.456], [6.855, 2.306, 12.322], [9.719, 8.204, 9.608], [4.262, 2.797, 13.999], [7.331, 5.288, 9.147], [5.132, 10.328, 6.042], [7.518, 5.081, 15.386], [1.743, 5.409, 5.842], [5.978, 4.854, 8.284], [4.158, 5.894, 9.934], [0.517, 6.892, 7.649], [3.365, 1.677, 9.515], [3.751, 4.389, 13.929], [0.481, 6.482, 6.075], [0.49, 7.967, 5.29], [2.345, 2.781, 5.357], [3.814, 0.568, 5.497], [4.406, 8.414, 10.172], [1.796, 8.527, 9.197], [9.501, 6.724, 14.586], [2.765, 4.144, 6.212], [6.256, 7.944, 6.717], [8.037, 4.497, 10.392], [3.894, 5.065, 12.442], [8.501, 5.274, 7.954], [0.469, 9.436, 14.921], [6.557, 0.323, 5.38], [7.849, 10.387, 6.31], [7.122, 9.228, 12.382], [0.116, 8.811, 12.066], [1.267, 0.123, 5.185], [0.964, 2.629, 9.442], [5.297, 0.058, 7.668], [2.272, 2.344, 8.528], [1.971, 1.234, 7.398], [5.749, 4.013, 6.894], [7.004, 6.656, 6.099], [9.616, 7.871, 11.235], [9.848, 2.132, 23.292], [1.862, 0.346, 19.974], [7.052, 3.93, 20.151], [0.383, 5.507, 19.364], [5.422, 0.338, 15.592], [3.45, 3.88, 23.718], [2.008, 7.379, 22.196], [4.598, 5.629, 23.284], [3.347, 3.938, 18.483], [3.938, 2.178, 19.473], [6.928, 0.416, 20.204], [9.846, 5.631, 23.3], [5.848, 5.63, 21.699], [5.89, 0.378, 23.666], [0.192, 2.019, 19.58], [1.84, 3.862, 19.975], [8.698, 7.382, 23.727], [5.456, 0.595, 18.221], [8.702, 0.388, 23.726], [9.712, 7.446, 19.763], [8.699, 3.88, 23.722], [4.597, 9.126, 23.29], [0.36, 9.081, 19.686], [0.598, 9.124, 21.715], [4.167, 7.72, 16.036], [7.182, 0.71, 16.828], [9.764, 3.755, 19.365], [0.641, 3.882, 23.664], [6.849, 7.403, 19.941], [4.153, 5.948, 18.764], [7.658, 2.074, 18.214], [3.126, 9.128, 21.902], [9.036, -0.054, 16.373], [3.354, 10.149, 14.095], [3.419, 0.424, 18.636], [8.377, 2.132, 21.902], [0.642, 0.381, 23.665], [7.263, 7.381, 22.193], [0.944, 9.004, 17.754], [3.45, 7.379, 23.717], [9.849, 9.13, 23.302], [5.949, 5.52, 19.544], [8.376, 9.133, 21.915], [3.122, 5.629, 21.901], [0.585, 0.144, 16.496], [0.604, 2.13, 21.709], [5.386, 3.848, 18.369], [7.262, 9.215, 17.945], [0.596, 5.634, 21.713], [3.129, 2.128, 21.908], [5.891, 3.886, 23.665], [6.065, 2.207, 19.524], [3.45, 0.377, 23.721], [6.044, 9.312, 19.48], [9.79, 0.265, 19.551], [3.219, 2.862, 16.79], [1.761, 7.353, 19.901], [7.264, 0.382, 22.198], [4.074, 9.039, 19.004], [8.375, 5.632, 21.912], [5.89, 7.376, 23.661], [5.048, 9.044, 14.772], [7.261, 3.882, 22.193], [3.535, 1.336, 15.276], [4.597, 2.129, 23.297], [5.721, 8.621, 12.954], [5.851, 2.136, 21.714], [7.009, 5.799, 17.86], [0.64, 7.381, 23.674], [5.851, 9.125, 21.708], [2.012, 3.879, 22.192], [2.013, 0.378, 22.194], [5.035, 5.012, 14.694], [1.471, 1.483, 14.97], [6.573, 3.386, 14.083], [9.774, 4.108, 15.43], [8.466, 4.689, 13.088], [6.822, 8.075, 15.475], [6.815, 10.292, 11.216], [8.902, 8.738, 14.844], [8.342, 3.971, 17.299], [1.319, 10.265, 13.202], [1.237, 3.642, 16.044], [2.799, 7.474, 17.881], [2.757, 0.147, 16.832], [1.792, 5.214, 17.733], [8.362, 7.396, 18.211], [7.912, 9.973, 13.57], [7.322, 2.373, 15.717], [5.848, 6.316, 16.097], [0.61, 1.975, 17.6], [9.664, 5.748, 17.775]]}, "notes_on_the_results": {"known_limit": "Where our DFT code holds a lanthanide's 4f shell in the core, it uses pslibrary's PAW files with an added f projector. That projector was set by agreement with VASP, so a repeat in VASP isn't wholly independent. "}, "run_times": ["melt and quench of 2 cells with the learned potential PET-MAD, 64 runs (164 atoms): 2,667 to 5,602 s each on 4 vCPUs (AMD EPYC, Intel Xeon).", "r²SCAN relaxation in our DFT code, 127 runs (164 atoms): 112 to 2,844 s each on 16 vCPUs (AMD EPYC, Intel Xeon).", "HSE06 single point in our DFT code, 4 runs (164 atoms): 563 to 2,771 s each on 16 vCPUs (AMD EPYC, Intel Xeon)."]}